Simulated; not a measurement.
{"formula": "KNH2SO3", "space_group": "Pbcm", "property": "spin–orbit splittings at the band edges", "method": {"name": "r²SCAN with spin–orbit coupling", "program": "dft", "known_error": "In our tests on 11 semiconductors with no atom heavier than tellurium, r²SCAN's split-off energies were typically 5% under the measured ones (in Carrier and Wei, arXiv:cond-mat/0403409), while its gaps are usually too narrow, and its spin splittings have had only one test against measurement (Sakano et al., arXiv:1205.3005)."}, "notes": ["The bands, and so the gap, were made self-consistent with spin–orbit coupling, with no atom moved.", "The crystal has an inversion, which with time reversal keeps every level twofold, so no band's spins are split.", "Coordinates of k are in the reciprocal axes of the conventional cell.", "The remaining notes are on the crystal's structure and ground state.", "The gap in r²SCAN is typically 20 to 30% too narrow, by our tests."], "structure": {"cell": {"a": 5.915, "b": 8.299, "c": 8.194}, "sites": [["K", "4c", 0.1528, 0.25, 0], ["N", "4d", 0.2122, 0.6801, 0.25], ["H", "8e", 0.2638, 0.6185, 0.1489], ["S", "4d", 0.328, 0.8622, 0.25], ["O", "4d", 0.4252, 0.3472, 0.25], ["O", "8e", 0.2421, 0.5636, 0.6005]], "relaxed_in": "r²SCAN", "starting_structure": "a calculated one from the Materials Project"}, "values": {"r²SCAN_gap_without_the_coupling_eV": 6.01, "r²SCAN_gap_with_the_coupling_eV": 6.01, "valence_top_at": "zone-boundary point k = (0.5, 0, 0)", "conduction_bottom_at": "Γ", "valence_spin_splitting_meV": 0, "valence_spin_splitting_coefficient_α_eV_Å": 0, "conduction_spin_splitting_meV": 0, "conduction_spin_splitting_coefficient_α_eV_Å": 0}, "ground_state": {"method": "r²SCAN", "program": "dft", "energy_above_hull_meV_per_atom": 69, "magnetic_order": "none"}, "notes_on_the_results": {"notes": ["Without the coupling, neither edge is a threefold level that lies clear of the other bands, so no split-off energy is given."]}, "run_times": {"this_property": ["r²SCAN+SOC single point with band energies (32 atoms, 24 k-points, with a search for the band edges over many further k-points): 23 s on 16 vCPUs (AMD EPYC)."]}}